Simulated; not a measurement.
{"formula": "Ba3Sn2O7", "space_group": "I4/mmm", "property": "point defect", "of": {"defect": "Sb on Sn's site"}, "method": {"name": "DD-RSH-CAM supercell at one k-point, with the atoms held where r²SCAN left them after a search in PBEsol, and corrected for its size", "program": "VASP 6.6.1, with our DFT code for the band gap and the permittivities, and pydefect 0.10.1 for the correction", "known_error": "Seventeen donors' levels were 0.19 eV from measured ones on average, but the six deeper than 0.1 eV were 0.4 off and the worst 1.7."}, "notes": ["Charges from +1 to −1 were calculated, in a supercell of 108 atoms whose images lie 12.4 Å apart. There, at one mean-value k-point, away from Γ, VASP relaxed ten defect structures with PBEsol, and then, with r²SCAN, the best at each charge that the defect held. A relaxation stops, often at its first step in the second functional, once it is predicted to gain under 4 meV more in the first or 8 meV in the second, and that gain is counted. One that runs out of steps may have up to 50 meV left. The size correction (after Kumagai and Oba) uses a static permittivity of 14.0 to 18.8 by axis.", "Only the nearest neighbours are listed, so longer bonds may be left out.", "The remaining notes are on the crystal's structure and ground state.", "The gap in r²SCAN is typically 20 to 30% too narrow, by our tests."], "caution": "Some of these results are doubtful; see the notes after them.", "structure": {"cell": {"a": 4.148, "c": 21.564}, "sites": [["Ba", "2a", 0, 0, 0], ["Ba", "4e", 0, 0, 0.1853], ["Sn", "4e", 0, 0, 0.4038], ["O", "2b", 0, 0, 0.5], ["O", "4e", 0, 0, 0.3084], ["O", "8g", 0, 0.5, 0.0952]], "relaxed_in": "r²SCAN", "starting_structure": "a calculated one from the Open Quantum Materials Database"}, "values": {"host_band_gap_eV": 4.84, "stable_charges": [1, 0], "transition_levels": [{"charges": "+1/0", "above_valence_band_eV": 4.82, "below_conduction_band_eV": 0.02, "kind": "shallow donor"}]}, "ground_state": {"method": "r²SCAN", "program": "our DFT code", "energy_above_hull_meV_per_atom": 0, "magnetic_order": "none"}, "notes_on_the_results": {"notes": ["VASP then ran DD-RSH-CAM on two of the defect's structures and on the perfect cell, with the atoms held. Those are the states that were stable in r²SCAN or might become so, and the hybrid hasn't tested any other charge. The valence-band top is the perfect cell's highest level, moved by r²SCAN's step from its k-point to the true top, and the gap of 4.8 eV is DD-RSH-CAM's by our DFT code. These values leave out spin–orbit coupling, which hardly changes the ground state's gap. DD-RSH-CAM's share of exact exchange falls from 100% at short range to 24% at long range, which is the inverse of the crystal's electronic permittivity, and is half way between at 0.3 Å.", "As the Fermi level rises through the gap, the defect's charge goes from +1 to 0. (+1/0) is shallow: no deeper state of its electron was found, and a hydrogen-like model with a calculated band mass of 0.37 free-electron masses binds it by roughly 0.017 eV. No negative state was found to be stable in the gap.", "Counting from the valence-band top, the study from r²SCAN's energies, in HSE06's gap of 3.5 eV, has (+1/0) shallow, about 0.017 eV from the conduction-band bottom by a hydrogen-like model.", "At a charge of +1, it has 6 O at 2.01 Å, where Sn had 6 O at 2.07 Å.", "In DD-RSH-CAM some of the charge is in a band at a charge of 0, so that state is left out.", "At a charge of +1, DD-RSH-CAM leaves a force of 0.7 eV/Å, net of any in the perfect cell, on an atom, so that state might gain up to some tenths of an eV by relaxing.", "At a charge of −1 the extra electrons spread widely from each of the search's usual starting structures that settled in PBEsol, whose conduction band lies too low. So four distorted starting structures were relaxed again at a k-point where that band lies 0.77 eV higher. The lowest structure that kept those electrons localised gave no such state back at the usual k-point, with its atoms held. A DX centre isn't ruled out.", "These further numbers aren't settled. A state at a charge of 0 isn't counted, since some of the charge is in a band. If it is counted, then by DD-RSH-CAM's own states, at +1 and 0, (+1/0) lies 0.16 eV below the conduction-band bottom. The energy of so spread an electron depends on the cell. At its one k-point, the perfect crystal's lowest empty level lies 0.38 eV above the conduction-band bottom, and the electron gains up to 0.36 eV by exchange with itself.", "A shallow level's depth isn't the hybrid's own, since the model takes its mass and permittivity from the study in r²SCAN. In our tests on nine oxides of Zn, Cd or main-group metals, DD-RSH-CAM's gap was always wider than the measured one, by 0.7 eV on average. So this gap may be too wide, and levels may lie nearer one edge or both than is given."]}, "run_times": {"this_property": ["Our DFT code, r²SCAN DFPT permittivity and Born charges with their ground state (12 atoms, 100 k-points, further k-points of its own for the field's response): 11 s on 16 vCPUs (AMD EPYC).", "Our DFT code, RPA@r²SCAN dielectric matrix at one q-point with its ground state (12 atoms, 9 k-points, 774 empty bands, 150 eV screening cutoff): 14 s on 16 vCPUs (AMD EPYC).", "Our DFT code, DD-RSH-CAM single point (12 atoms, 64 k-points): 15 min on 16 vCPUs (Intel Xeon).", "Our DFT code, DD-RSH-CAM's screened stand-in single point with band energies (12 atoms, 64 k-points, bands at 1 k-point): 15 min on 16 vCPUs (Intel Xeon).", "Our DFT code, r²SCAN single point (12 atoms, 64 k-points): 6 s on 4 vCPUs (Intel Xeon 6975P-C).", "Our DFT code, HSE06 single point with band energies (12 atoms, 64 k-points, bands at 1 k-point): 16 min on 16 vCPUs (Intel Xeon).", "Our DFT code, r²SCAN single point with band energies (12 atoms, 147 k-points, bands at 4 k-points): 6 s on 4 vCPUs (AMD EPYC).", "Our DFT code, r²SCAN DFPT Γ-point phonons, permittivity and Born charges with their ground state (12 atoms, 100 k-points, further k-points of its own for the field's response): 27 s on 16 vCPUs (AMD EPYC).", "pydefect, finite-size charge corrections, 13 runs: 2 to 3 s each on 4 vCPUs, summing to 32 s.", "Its runs, timed or not, include those on the perfect crystal, and the semilocal search for the defect's structures."]}}